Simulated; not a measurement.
{"formula": "GaAlTe3", "space_group": "Cc", "property": "surface energy and band edges", "of": {"face": "(0 0 1)", "terminations": ["GaAl, with 2 Te at 0.77 Å beneath it as cut", "Te, with 2 Te at 0.21 Å beneath it as cut"]}, "method": {"name": "r²SCAN+rVV10 on a slab", "program": "dft"}, "notes": ["The cut breaks 2.2 Al–Te (2.66 Å) and 2.2 Ga–Te (2.66 Å) bonds per nm², for the two new faces together.", "The slab's two sides differ, so its energy and stress are their means, and any pair of numbers is in the order of the terminations.", "The slab is bare and stoichiometric. A learned potential (PET-OMat) chose its cut.", "The values leave out spin–orbit coupling.", "The remaining notes are on the crystal's structure and ground state.", "Without spin–orbit coupling, a narrow gap in r²SCAN+rVV10 of a compound of Sb, Te, Hg or Tl can be too wide as well as too narrow.", "With spin–orbit coupling a gap in r²SCAN+rVV10 is usually too narrow, so it needn't be nearer the real one than the gap without."], "caution": "Some of these results are doubtful; see the notes after them.", "structure": {"cell": {"a": 7.243, "b": 12.686, "c": 7.218, "beta": 108.55}, "sites": [["Ga", "4a", 0, 0.2505, 0], ["Al", "4a", 0.0284, 0.0866, 0.5042], ["Te", "4a", 0.3623, 0.4225, 0.6183], ["Te", "4a", 0.3894, 0.2375, 0.1119], ["Te", "4a", 0.3994, 0.083, 0.6456]], "relaxed_in": "r²SCAN+rVV10", "starting_structure": "a calculated one, made by putting other elements into a structure from the Materials Project or the Crystallography Open Database and relaxing it with the learned potential PET-OMat", "slab": {"atoms": 30, "thickness_A": 20.5, "surface_cell": {"a": 7.24, "b": 7.3, "gamma": 60.3}}}, "values": {"mean_surface_energy_J_per_m2": null, "ionisation_energy_eV": null, "electron_affinity_eV": null}, "ground_state": {"method": "r²SCAN+rVV10", "program": "dft", "energy_above_hull_meV_per_atom": 2, "magnetic_order": "none"}, "notes_on_the_results": {"notes": ["As cut, the slab has an electric field inside, from a polar cut or from charge that passes between its sides, and it wasn't relaxed. Another termination of this face needn't have one. Such a field tilts a slab's levels, and makes its energy depend on its thickness. So its figures are unreliable, and none is given as a value."], "on_the_method": {"known_error": "None applies, since it gives no value."}}, "run_times": {"this_property": ["The learned potential PET-OMat, first guess at the structure, which DFT may not use (10 atoms): 8 s on 4 vCPUs (Intel Xeon).", "The learned potential PET-OMat, screening and relaxations of candidate slabs, 4 runs (at most 128 atoms): from 76 s (1 face) to 3.8 min (14 faces) on 16 vCPUs, summing to 8.3 min.", "r²SCAN+rVV10 relaxation in a fixed cell (20 atoms, 9 k-points, cell with vacuum, 6 steps): 49 s on 4 vCPUs (AMD EPYC 9R45).", "r²SCAN+rVV10 single point, 2 runs: 10 s (10 atoms, 36 k-points) and 21 s (20 atoms, 9 k-points, cell with vacuum) on 4 vCPUs (AMD EPYC 9R45).", "r²SCAN+rVV10 single point (10 atoms, 704 k-points): 36 s on 16 vCPUs (AMD EPYC).", "r²SCAN+rVV10 relaxation in a fixed cell, 7 runs (cell with vacuum): from 40 s (30 atoms, 9 k-points, 6 steps) to 3.5 min (30 atoms, 25 k-points, 9 steps) on 16 vCPUs (Intel Xeon), summing to 15 min.", "r²SCAN+rVV10 single point, 25 runs: from 12 s (20 atoms, 24 k-points) to 12 min (100 atoms, 24 k-points, cell with vacuum) on 16 vCPUs (Intel Xeon), summing to 59 min.", "r²SCAN+rVV10 single point, 5 runs: from 20 s (10 atoms, 36 k-points) to 56 s (10 atoms, 96 k-points) on 4 vCPUs (Intel Xeon), summing to 2.5 min.", "r²SCAN+rVV10 single point with band energies (30 atoms, 16 k-points, bands at 20 k-points, cell with vacuum): 57 s on 16 vCPUs (Intel Xeon).", "r²SCAN+rVV10 single point with band energies, 2 runs (10 atoms, bands at 1 k-point): 7 s (3×3×3 k-mesh) and 28 s (60 k-points) on 4 vCPUs (Intel Xeon).", "HSE06 single point with band energies (10 atoms, 60 k-points, bands at 4 k-points): 54 s on 16 vCPUs (Intel Xeon).", "HSE06 single point, 3 runs (9 k-points, cell with vacuum): from 1.7 min (20 atoms) to 4.2 min (30 atoms) on 16 vCPUs (Intel Xeon), summing to 8.1 min.", "Together these used 25 vCPU-hours.", "These runs were for 7 cuts of its faces together."]}}